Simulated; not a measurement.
{"formula": "Zr13Rh2", "space_group": "P-1", "property": "electric field gradients and quadrupole couplings", "method": {"name": "r²SCAN", "program": "dft", "known_error": "In our tests on 74 crystals, 83 quadrupole couplings of various elements lay typically 10% from the measured ones, and within 25% four times in five, though small ones can be far off."}, "notes": ["The gradients are for atoms at rest. Vzz is the tensor's principal value of largest size. A coupling is the size of eQVzz/h, for the isotope's tabulated quadrupole moment Q (Stone, IAEA, INDC(NDS)-0833, 2021). A site's number counts its element's sites in the structure's order."], "caution": "Some of these results are doubtful; see the notes after them.", "values": {"sites": {"Zr1": {"Vzz_1e21_V_per_m2": 5.87, "asymmetry": 0.66, "Vzz_axis": "at 35° to its shortest bond (to Zr)", "isotope": "91Zr", "quadrupole_coupling_size_MHz": 25.0, "highest_NQR_line_MHz": 6.99}, "Zr2": {"Vzz_1e21_V_per_m2": -3.47, "asymmetry": 0.31, "Vzz_axis": "at 37° to its shortest bond (to Rh)", "isotope": "91Zr", "quadrupole_coupling_size_MHz": 14.8, "highest_NQR_line_MHz": 4.36}, "Zr3": {"Vzz_1e21_V_per_m2": 1.72, "asymmetry": 0.71, "Vzz_axis": "at 72° to its shortest bond (to Rh)", "isotope": "91Zr", "quadrupole_coupling_size_MHz": 7.33, "highest_NQR_line_MHz": 2.03}, "Zr4": {"Vzz_1e21_V_per_m2": 4.32, "asymmetry": 0.34, "Vzz_axis": "at 38° to its shortest bond (to Zr)", "isotope": "91Zr", "quadrupole_coupling_size_MHz": 18.4, "highest_NQR_line_MHz": 5.4}, "Zr5": {"Vzz_1e21_V_per_m2": 6.07, "asymmetry": 0.42, "Vzz_axis": "towards a neighbouring Zr", "isotope": "91Zr", "quadrupole_coupling_size_MHz": 25.8, "highest_NQR_line_MHz": 7.5}, "Zr6": {"Vzz_1e21_V_per_m2": 3.11, "asymmetry": 0.71, "Vzz_axis": "at 81° to its shortest bond (to Rh)", "isotope": "91Zr", "quadrupole_coupling_size_MHz": 13.2, "highest_NQR_line_MHz": 3.67}, "Zr7": {"Vzz_1e21_V_per_m2": -1.53, "asymmetry": 0.36, "Vzz_axis": "at 24° to its shortest bond (to Rh)", "isotope": "91Zr", "quadrupole_coupling_size_MHz": 6.5, "highest_NQR_line_MHz": 1.9}, "Rh": {"Vzz_1e21_V_per_m2": 6.97, "asymmetry": 0.25}}}, "structure": {"cell": {"a": 5.691, "b": 7.633, "c": 8.24, "alpha": 67.81, "beta": 80.76, "gamma": 82.59}, "sites": [["Zr", "1a", 0, 0, 0], ["Zr", "2i", 0.0475, 0.4145, 0.711], ["Zr", "2i", 0.2303, 0.1819, 0.2137], ["Zr", "2i", 0.2523, 0.5965, 0.9417], ["Zr", "2i", 0.2653, 0.9962, 0.6379], ["Zr", "2i", 0.4516, 0.3701, 0.4211], ["Zr", "2i", 0.4779, 0.7945, 0.1507], ["Rh", "2i", 0.1382, 0.7753, 0.4554]], "relaxed_in": "r²SCAN", "starting_structure": "a calculated one from the Alexandria database"}, "ground_state": {"method": "r²SCAN", "program": "dft", "energy_above_hull_meV_per_atom": 42, "magnetic_order": "none"}, "notes_on_the_results": {"notes": ["At Rh, a coarser mesh of k-points may change the gradient by up to a quarter, or by 0.04 × 10²¹ V/m² where it is small."]}, "run_times": {"this_property": ["r²SCAN single point with electric field gradients, 2 runs (15 atoms): 27 s (315 k-points) and 37 s (588 k-points) on 16 vCPUs (AMD EPYC)."]}}